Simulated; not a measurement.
{"formula": "LaOs2Si2", "space_group": "I4/mmm", "property": "Bader charges", "method": {"name": "r²SCAN, with Bader's analysis of the density", "program": "our DFT code", "known_error": "In our tests on over 100 crystals, our DFT code's and VASP's mean charges of an element differed by 0.01 e in the median, and by about 0.3 e at most, in perchlorates, where our DFT code's match a calculation with all the electrons."}, "notes": ["A Bader charge is not an oxidation state: in a salt it's usually smaller, and in an alloy it also counts how the atoms share the space.", "Our own script averages the atoms' charges, and gives any maximum of the density on a bond between two like atoms of a non-metal or metalloid to those atoms.", "Electrons between the atoms, as in an electride, count as an atom's unless the density has a maximum there.", "The values leave out spin–orbit coupling."], "values": {"mean_charges_e": {"La": 1.61, "Os": -1.43, "Si": 0.63}, "mean_basin_volumes_Å3": {"La": 20.0, "Os": 21.8, "Si": 13.1}}, "structure": {"cell": {"a": 4.234, "c": 10.019}, "sites": [["La", "2a", 0, 0, 0], ["Os", "4d", 0, 0.5, 0.25], ["Si", "4e", 0, 0, 0.3612]], "relaxed_in": "r²SCAN", "starting_structure": "a calculated one from the Materials Project"}, "ground_state": {"method": "r²SCAN", "program": "our DFT code", "energy_above_hull_meV_per_atom": 0, "magnetic_order": "none"}, "run_times": {"this_property": ["Our DFT code, r²SCAN single point with Bader charges (5 atoms, 972 k-points): 24 s on 4 vCPUs (AMD EPYC)."]}}